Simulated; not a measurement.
{"formula": "Y(NH3)(BH4)3", "space_group": "Cmc2_1", "property": "band gap", "method": {"name": "HSE06, without phonons or spin–orbit coupling, but for the values that name the coupling", "program": "dft"}, "notes": ["Coordinates of k are in the reciprocal axes of the conventional cell."], "values": {"band_gap_eV": 5.94, "gap_type": "indirect", "valence_top_at": "zone-boundary point k = (1, 0, 0)", "conduction_bottom_at": "Γ", "least_direct_gap_eV": 6.19, "least_direct_gap_at": "Γ", "band_gap_with_spin_orbit_eV": 5.94}, "structure": {"cell": {"a": 7.768, "b": 7.661, "c": 11.564}, "sites": [["N", "4a", 0, 0.2343, -0.0099], ["H", "4a", 0, 0.0854, 0.3421], ["H", "4a", 0, 0.1031, 0.9744], ["H", "4a", 0, 0.1653, 0.5079], ["H", "8b", 0.1052, 0.283, 0.9486], ["H", "8b", 0.1272, 0.2993, 0.3842], ["H", "8b", 0.1276, 0.0266, 0.1714], ["H", "8b", 0.1488, 0.4858, 0.5927], ["H", "8b", 0.1642, 0.4769, 0.7688], ["H", "8b", 0.2065, 0.2673, 0.674], ["Y", "4a", 0, 0.2939, 0.1988], ["B", "4a", 0, 0.21, 0.4087], ["B", "8b", 0.2231, 0.4259, 0.6766]], "relaxed_in": "r²SCAN+rVV10", "starting_structure": "a calculated one from the Materials Project"}, "ground_state": {"method": "r²SCAN+rVV10", "program": "dft", "energy_above_hull_meV_per_atom": 8, "band_gap_eV": 5.08, "magnetic_order": "none"}, "notes_on_the_results": {"notes": ["Spin–orbit coupling doesn't change the gap in r²SCAN on this structure, and so is taken not to change HSE06's."], "on_the_method": {"known_error": "In our tests on crystals other than halides to which it gave 4 to 6 eV, HSE06 missed 14 measured band gaps by 0.4 eV on average, nearly always too narrow, and 28 edges of absorption by as much, either way."}}, "run_times": {"this_property": ["HSE06 single point with band energies (40 atoms, 16 k-points, bands at 3 k-points): 18 s on 16 vCPUs (AMD EPYC).", "r²SCAN single point (40 atoms, 36 k-points): 17 s on 4 vCPUs (AMD EPYC).", "r²SCAN single point (40 atoms, 144 k-points): 11 s on 16 vCPUs (AMD EPYC).", "r²SCAN single point with band energies, 2 runs (40 atoms, 36 k-points): 9 s (bands at 18 k-points) and 11 s (bands at 38 k-points) on 16 vCPUs (AMD EPYC).", "r²SCAN single point with band energies (40 atoms, 36 k-points, bands at 7 k-points): 17 s on 4 vCPUs (AMD EPYC).", "r²SCAN+SOC single point with band energies (40 atoms, 36 k-points, with a search for the band edges over many further k-points): 45 s on 16 vCPUs (AMD EPYC).", "Together these used 27 vCPU-minutes.", "Of these, the runs added for a study of the band edges with spin–orbit coupling (methods run: r²SCAN, r²SCAN+SOC) used 23 vCPU-minutes.", "A calculation may also rest on runs that weren't added for it."]}}